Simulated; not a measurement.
{"formula": "BaNbO2N", "space_group": "P4mm", "property": "lattice thermal conductivity", "of": {"temperature_K": 600}, "method": {"name": "the phonons' Boltzmann equation with three-phonon, four-phonon and isotope scattering, and wave-like tunnelling between branches, on forces from r²SCAN", "program": "The DFT code, phono3py 4.13 and FourPhonon 1.3, with our own scripts for the force constants", "known_error": "In our test of r²SCAN near 300 K on 7 crystals with such strongly damped phonons, it was typically a factor of 1.4 from the measured value, and mostly too low."}, "notes": ["The crystal is taken as perfectly ordered, and any mixing of its elements on one kind of site, as in a solid solution, would usually lower the conductivity, and greatly if their masses differ widely.", "The conductivity is a mean over directions, for the perfect lattice as it is at 0 K, whether or not that survives to this temperature.", "The force constants were fitted to the forces in 138 randomly displaced supercells, with Born charges found by perturbation theory with r²SCAN.", "The strongest bonds set the cubic forces' share, which says little of a loosely held atom.", "The carriers' medians are weighted by the heat that each mode carries, and that of the free path needn't be the product of the other two. These medians follow whichever modes still carry the heat, so more scattering can raise them.", "Branches are counted from the lowest at each wavevector.", "The phonons' mesh has 2,925 wavevectors, and a listed mode's share of the heat is that of all its equivalent wavevectors together. The modes nearest Γ also stand for the longer waves that the mesh misses, so their shares, and those of the lowest frequencies, depend on the mesh.", "Tunnelling between branches is in the conductivity, and is left out of the shares of the heat and of the medians.", "Wavevectors q are in the reciprocal axes of the conventional cell.", "The remaining notes are on the crystal's structure and ground state.", "The gap in r²SCAN is typically 20 to 30% too narrow, by our tests."], "caution": "Some of these results are doubtful; see the notes after them.", "values": {"conductivity_W_per_m_K": 5.1, "conductivity_by_axis_W_per_m_K": {"a": 5.6, "b": 5.6, "c": 4.0}, "isotopically_pure_conductivity_W_per_m_K": 5.1, "conductivity_in_100_nm_grains_W_per_m_K": 4.0, "conductivity_by_axis_within_one_100_nm_grain_W_per_m_K": {"a": 4.5, "b": 4.5, "c": 3.0}, "frequency_below_which_heat_is_carried_in_100_nm_grains_cm-1": {"50%": 123, "90%": 540}, "percent_of_heat_by_the_lowest_three_branches_in_100_nm_grains": 50, "lattice_thermal_diffusivity_mm2_per_s": 1.9, "isochoric_heat_capacity_MJ_per_m3_K": 2.64, "heat_carriers": {"median_free_path_nm": 7.7, "median_speed_km_per_s": 3.4, "median_lifetime_ps": 3.5, "percent_of_heat_capacity_that_carries_half_the_heat": 2.4}, "frequency_below_which_heat_is_carried_cm-1": {"50%": 83, "90%": 383}, "percent_of_heat_by_frequency_cm-1": {"0 to 100": 56, "100 to 200": 17, "200 to 300": 10, "300 to 400": 7, "400 to 500": 1, "500 to 600": 1, "600 to 700": 2, "over 700": 5}, "percent_of_heat_by_branch": {"1": 20, "2": 18, "3": 23, "4": 4, "5": 6, "6": 6, "7 to 15": 23}, "modes_that_carry_the_most_heat": [{"branch": 3, "at": "q = (0, 0, 1/13)", "equivalent_wavevectors": 2, "frequency_cm-1": 30, "speed_km_per_s": 5.0, "lifetime_ps": 79, "percent_of_heat": 3.2}, {"branch": 3, "at": "q = (1/15, 0, 0)", "equivalent_wavevectors": 4, "frequency_cm-1": 37, "speed_km_per_s": 6.4, "lifetime_ps": 25, "percent_of_heat": 3.1}, {"branch": 3, "at": "q = (1/15, 0, 1/13)", "equivalent_wavevectors": 8, "frequency_cm-1": 49, "speed_km_per_s": 6.0, "lifetime_ps": 16, "percent_of_heat": 3.0}, {"branch": 2, "at": "q = (1/15, 0, 0)", "equivalent_wavevectors": 4, "frequency_cm-1": 22, "speed_km_per_s": 3.9, "lifetime_ps": 60, "percent_of_heat": 2.7}, {"branch": 2, "at": "q = (1/15, 0, 1/13)", "equivalent_wavevectors": 8, "frequency_cm-1": 30, "speed_km_per_s": 3.6, "lifetime_ps": 32, "percent_of_heat": 2.2}, {"branch": 3, "at": "q = (1/15, 1/15, 1/13)", "equivalent_wavevectors": 8, "frequency_cm-1": 62, "speed_km_per_s": 6.0, "lifetime_ps": 9.6, "percent_of_heat": 1.6}, {"branch": 3, "at": "q = (1/15, 1/15, 0)", "equivalent_wavevectors": 4, "frequency_cm-1": 53, "speed_km_per_s": 6.4, "lifetime_ps": 14, "percent_of_heat": 1.5}, {"branch": 1, "at": "q = (1/15, 0, 0)", "equivalent_wavevectors": 4, "frequency_cm-1": 20, "speed_km_per_s": 3.9, "lifetime_ps": 34, "percent_of_heat": 1.5}], "heat_capacity_weighted_anharmonic_linewidth_percent_of_frequency": 4.0, "cubic_forces_at_classical_thermal_displacements_percent_of_harmonic": 20, "four_phonon_percent_of_heat_carrying_phonons_scattering": 12, "tunnelling_percent_of_conductivity": 8}, "structure": {"cell": {"a": 4.051, "c": 4.468}, "sites": [["Ba", "1a", 0, 0, 0], ["Nb", "1b", 0.5, 0.5, 0.4876], ["O", "2c", 0.5, 0, 0.5597], ["N", "1b", 0.5, 0.5, 0.0855]], "relaxed_in": "r²SCAN", "starting_structure": "a calculated one from the Open Quantum Materials Database"}, "ground_state": {"method": "r²SCAN", "program": "dft", "energy_above_hull_meV_per_atom": 25, "magnetic_order": "none"}, "notes_on_the_results": {"notes": ["The conductivity would be 13% higher without four-phonon scattering, and 1% lower in the relaxation-time approximation.", "Our own correction for the longest sound waves, which phono3py's mesh samples poorly, gives 9% of the conductivity.", "The grains' walls are taken to scatter every phonon. The conductivity in grains includes 0.40 W/(m K) of tunnelling, which was calculated again with the walls' scattering added to the modes' widths. The values by axis within one grain include tunnelling.", "Tunnelling isn't calculated again for the mean values without four-phonon scattering and with one isotope of each element, but is held at 0.40 W/(m K).", "By the fitted force constants, the lowest optical mode at Γ is 136 cm⁻¹, moving the atoms mostly along c, with 50% of its kinetic energy on Ba, 28% on Nb and 17% on O; and the lowest mode of the waves that double the cell, at R, is 76 cm⁻¹, moving the atoms mostly along c, with 84% of its kinetic energy on Ba. A mode can be low because its atoms are heavy, so these shares needn't show which atom is held most loosely.", "At 600 K its phonons are strongly damped. Heat then also shifts their frequencies, which is left out, and can change the value by a third or more.", "A separate calculation of its harmonic spectrum, by frozen waves, found no imaginary mode at its own wavevectors.", "The remaining notes are on the crystal's structure and ground state.", "The crystal lies 25 meV per atom above another structure of this formula, one from our own calculations in space group Pmc2_1."]}, "run_times": {"this_property": ["Drawing of randomly displaced supercells: 1 s on 4 vCPUs (AMD EPYC).", "r²SCAN single point, 138 runs: from 8 s (20 atoms, 16 k-points) to 24 s (30 atoms, 18 k-points) on 4 vCPUs (AMD EPYC), summing to 33 min.", "r²SCAN single point, 4 runs (30 atoms): from 12 s (36 k-points) to 15 s (48 k-points) on 16 vCPUs (AMD EPYC), summing to 56 s.", "r²SCAN DFPT permittivity and Born charges with their ground state (5 atoms, 192 k-points, further k-points of its own for the field's response): 22 s on 4 vCPUs (AMD EPYC).", "phono3py and FourPhonon, phonon Boltzmann transport with three-phonon scattering and randomly sampled four-phonon processes, after a fit of force constants to given forces (5 atoms, 2,925 three-phonon q-points): 2.8 min on 16 vCPUs (AMD EPYC).", "Together these used 3.2 vCPU-hours."]}}